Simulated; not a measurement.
{"reaction": "[Mn(C₆H₅O₇)(H₂O)₄]⁻ + H₂O ⇌ [Mn(C₆H₅O₇)(OH)(H₂O)₄]²⁻ + H⁺", "what": "Loss of a proton from Mn(II) with 1 × citrate, at a net charge of −1", "ligand": {"name": "citrate", "as_a_neutral_molecule": "C₆H₈O₇", "SMILES_without_its_movable_protons,_and_with_its_donors_numbered": "[O-:1]C(CC([O-:4])=[O:5])(CC([O-:6])=[O:7])C([O-:2])=[O:3]"}, "about": "An equilibrium in water at 25 °C and infinite dilution, of the sort that decides what wet etches, cleans and polishes dissolve and keep in solution. A complex here has one central atom, and is given in its lowest form found, with whatever number of bound waters that has. Ions and ligands are crossed to fill series, so many of these species would really precipitate, polymerise or react further, or form too slowly to be seen, and none of that is considered.", "series": ["Loss of a proton from M(II) with 1 × citrate, at a net charge of −1", "Loss of a proton from Mn(II) with 1 × L, at a net charge of −1", "Loss of a proton from Mn(II) with n × citrate, at a net charge of +2 − 3n", "Loss of a proton from Mn(II) with 1 × citrate, at a net charge of q"], "method": {"solvent": "There are two models of the water, both inside a continuum. The fuller one gives each solute 12 explicit outer waters, beyond any that are bound to its centre. The other has no outer waters. The continuum has no hydrogen bonds, and hydrates small or highly charged ions too weakly, so without outer waters a reaction that neutralises charge is often too favourable by many powers of ten.", "structures": "The learned potential OrbMol-v2, with a cheap continuum and corrections from DFT, searched the number of bound waters, the donors, the protons' places, the shape and the conformation. The lowest forms were then relaxed in B3LYP-D4 by PySCF, in C-PCM water with SMD's radii, with def2-SVP on H to F, def2-TZVP on heavier atoms (less the main groups' f functions), and diffuse functions on N, chalcogens and halogens. They were ranked by their free energy in ωB97M-V, the main method, less 8 kJ/mol for each bound water, which is our estimate of its gain from outer waters. The lowest was given outer waters, as were any close second and any likely form with one or two more bound waters, which may last only among outer ones. The lowest of those was then taken, by that method and the potential's vibrations, or by DFT's own where those were in doubt. It's used in every method. The model with no outer waters uses the form from which that cluster was begun, which needn't be its own lowest. Except under its clusters, a species is described below as it is with no outer waters.", "outer_waters": "The learned potential searched about 250 arrangements of the outer waters on that form, and B3LYP-D4 relaxed the whole of the likeliest cluster in which the solute keeps its protons and ligands. Its vibrations are from one-sided differences of DFT's forces, less the potential's estimate of their anharmonic error. A solute X has the chemical potential of X(H₂O)₁₂, less that of (H₂O)₁₂ at a twelfth of the liquid's concentration. One minimum so stands for the liquid's many arrangements. Bound waters may come off as it relaxes, which leaves more than 12 outer ones, and those further ones are subtracted at water's own chemical potential. The solute's conformation isn't searched again among the waters, so it may keep an inner hydrogen bond that they would really open. A free ligand, or an ion with only water's ligands, usually has the mean of two or three independent searches. Any CCSD(T) value with outer waters is ωB97M-V's, plus what CCSD(T) changes in the reaction without them, in which each proton is for this counted as H₃O⁺ less H₂O. There is none if a species has another form among the waters.", "free_energies": "All methods share the terms for nuclear motion: a rigid rotor with B3LYP-D4's unscaled harmonic vibrations, from differences of its forces, with Grimme's free-rotor entropy for modes under about 100 cm⁻¹. Small imaginary wavenumbers, which waters' nearly free turns often give, count as real. The terms include the spin's multiplicity and the symmetry number, which for a complex and its clusters is that of its donors on the nearest ideal polyhedron, halved if it's chiral and its ligand isn't. A linear complex has the whole molecule's, if that is larger. Other forms, conformers and orbital degeneracy aren't counted. Solutes are at 1 mol/L, and water is the pure liquid.", "stand_ins": "So it searched again, with a closed-shell element standing in for the centre, for the forms and outer waters of [Mn(C₆H₅O₇)(H₂O)₄]⁻, and for the forms and outer waters of [Mn(C₆H₅O₇)(OH)(H₂O)₄]²⁻. DFT relaxed both results with the real element, and the second was taken if it was clearly lower or a new form.", "energies": "Final energies are single points by PySCF, in the def2-TZVPD basis with density fitting, in SMD's continuum of water at 25 °C, with SMD18's radii for Br and I and at least 2 Å for each metal. Elements past Kr have def2's scalar-relativistic core potentials, and there is no other relativity, no spin–orbit coupling and no counterpoise correction. The second continuum is C-PCM, with 1.2 times the van der Waals radii (1.32 Å for H, and at least 2.4 Å for metals) and no surface tensions. The values in a vacuum are on the same structures. There most ions with two or more negative charges don't bind their last electrons, which only the basis holds in. Open shells are unrestricted. Several fillings of the centre's open shell were tried where its levels lie close.", "water": "With outer waters, a water molecule's chemical potential is the step from (H₂O)₁₂ to (H₂O)₁₃, by the means of about 16 searches of each. Without them, it's that of one molecule in the continuum, at 55.34 mol/L.", "protons": "With outer waters, the proton's chemical potential is calculated, as the step from (H₂O)₁₂ to H⁺(H₂O)₁₂. Without them it isn't calculated: its hydration free energy is −1112.5 kJ/mol, which Tissandier and colleagues derived from measurements (as given by Kelly, Cramer and Truhlar, J. Phys. Chem. B 111, 408).", "properties": "Charges, spins and Wiberg's bond orders are of ωB97M-V's orbitals in SMD, in intrinsic atomic orbitals that are built on the free atoms' Hartree–Fock orbitals. The frontier levels are that calculation's too, where the lowest empty one is often a diffuse state, and the dipole is about the centre of mass.", "tests": "Of 464 species that were searched again with twice the starts, 13 came out over 14 kJ/mol lower with outer waters, which is 2.5 powers of ten in a constant, and 13 as much higher. The largest fall was 25 kJ/mol. Of 925 searches of outer waters on ions that had several, 1 ended over 25 kJ/mol above their middle one, or the lower of two. Such a stray is left out, but wouldn't be noticed in a complex with a ligand, which nearly always has only one. In 189 reactions with no outer waters, ωB97M-V/def2-QZVPPD was 2.9 kJ/mol from the main method on average (4.2% of their free energies' mean size). In 189 reactions with no outer waters, ωB97M-V by Psi4 was 0.9 kJ/mol from the main method on average (1.3% of their free energies' mean size).", "runs": "The runs below include those on rival forms, whose warnings needn't apply to the forms that are used."}, "results": [{"model": "with 12 outer waters", "equation": "[Mn(C₆H₅O₇)(H₂O)₄]⁻ + H₂O ⇌ [Mn(C₆H₅O₇)(OH)(H₂O)₄]²⁻ + H⁺", "known_error": "Against 183 pKa values of complexes and oxoacids that were measured, or follow from measured constants, ωB97M-V's values with 12 outer waters were 1.6 powers of ten off on average (26% of their mean size), with a mean error of −0.3. The other methods' average misses were: PBE0-D3(BJ) 2.2, r²SCAN-D4 2.6, CCSD(T) 2.1 (on 81). Between like-charged cases that differ only in the ion or the ligand, the 1548 changes were off by 55% of their measured mean size, and 90% of the 1221 of a power of ten or more had the right sign. Within one oxidation state, the 563 changes were off by 80% of their measured mean size, and 85% of the 362 of a power of ten or more had the right sign. The check of ωB97M-V, whose marks were 2 powers of ten, 50% and 85%, was missed. For the 29 with this case's charges, the mean error was +0.0, with a standard deviation of 1.6. For the 6 with this ion, the mean error was −0.4, with a standard deviation of 2.2. For the 13 with this ligand, the mean error was −0.9, with a standard deviation of 1.4.", "scatter": "Independent searches of one solute's outer waters scatter by about 6 kJ/mol, which here is a standard deviation of about 1.4 in the value.", "pKa": {"ωB97M-V": 14.1, "PBE0-D3(BJ)": 12.8, "r²SCAN-D4": 12.7}, "agreement": "The 3 methods agree in sign, and span 1.4, or 10% of ωB97M-V's value. They share the structures and the model of the water, whose errors aren't in that spread."}, {"model": "with no outer waters", "equation": "[Mn(C₆H₅O₇)(H₂O)₄]⁻ + H₂O ⇌ [Mn(C₆H₅O₇)(OH)(H₂O)₄]²⁻ + H⁺", "known_error": "Against 184 pKa values of complexes and oxoacids that were measured, or follow from measured constants, ωB97M-V's values with no outer waters were 3.7 powers of ten off on average (61% of their mean size), with a mean error of −1.6. The other methods' average misses were: PBE0-D3(BJ) 3.7, r²SCAN-D4 3.6, LC-ωPBE-D3(BJ) 3.8, CCSD(T) 4.3 (on 98). Between like-charged cases that differ only in the ion or the ligand, the 1583 changes were off by 91% of their measured mean size, and 87% of the 1256 of a power of ten or more had the right sign. Within one oxidation state, the 564 changes were off by 118% of their measured mean size, and 85% of the 363 of a power of ten or more had the right sign. The check of ωB97M-V, whose marks were 2 powers of ten, 50% and 85%, was missed. For the 29 with this case's charges, the mean error was +2.8, with a standard deviation of 2.9. For the 6 with this ion, the mean error was −0.8, with a standard deviation of 2.0. For the 13 with this ligand, the mean error was −1.4, with a standard deviation of 2.1.", "pKa": {"ωB97M-V": 15.9, "PBE0-D3(BJ)": 17.2, "r²SCAN-D4": 15.5, "LC-ωPBE-D3(BJ)": 18.6}, "agreement": "The 4 methods agree in sign, and span 3.1, or 19% of ωB97M-V's value. They share the structures and the model of the water, whose errors aren't in that spread.", "in_another_continuum": {"ωB97M-V in C-PCM": 16.7}}], "free_energy's_parts_kJ_per_mol": {"ωB97M-V energy in a vacuum": 1505.1, "ωB97M-V SMD solvation": -288.3, "the protons' cited hydration": -1112.5, "B3LYP-D4 nuclear motion, with spin and symmetry": -13.7, "total with no outer waters": 90.6, "ωB97M-V change to the model with outer waters": -10.3, "total with 12 outer waters": 80.3}, "species": [{"species": "[Mn(C₆H₅O₇)(H₂O)₄]⁻", "spin": "sextet", "spins_tried": ["sextet"], "ωB97M-V_⟨S²⟩": 8.752, "coordination_number": 6, "shape": "octahedral", "opposite_each_other": ["H₂O and H₂O", "H₂O and carboxyl O (like atom 2) of C₆H₅O₇", "H₂O and carboxyl O (like atom 4) of C₆H₅O₇"], "bonds_to_the_centre": [{"donor": "carboxyl O (like atom 2) of C₆H₅O₇", "B3LYP-D4_lengths_Å": [2.12], "ωB97M-V_bond_orders": [0.2]}, {"donor": "carboxyl O (like atom 4) of C₆H₅O₇", "B3LYP-D4_lengths_Å": [2.18], "ωB97M-V_bond_orders": [0.17]}, {"donor": "H₂O", "B3LYP-D4_lengths_Å": [2.198, 2.242, 2.25, 2.282], "ωB97M-V_bond_orders": [0.16, 0.14, 0.14, 0.13]}], "ωB97M-V_charges_e": {"Mn": 1.45, "C₆H₅O₇": -2.59, "H₂O, on average": 0.04}, "ωB97M-V_spin_on_the_centre": 4.79, "the_ligands'_movable_protons_are_on": {"alcohol O": 1}, "most_positive_proton": {"on": "O", "ωB97M-V_charge_e": 0.431, "B3LYP-D4_bond_length_Å": 0.971}, "ωB97M-V_levels_eV": {"highest filled": -9.089, "lowest empty": 0.582}, "ωB97M-V_dipole_D": 29.66, "ωB97M-V_SMD_solvation_energy_kJ_per_mol": -487.3, "B3LYP-D4_zero_point_energy_kJ_per_mol": 564.4, "symmetry_number": 1, "searched": {"relaxations by the learned potential": 616, "constitutions ranked by DFT": 64, "forms that DFT began to relax": 18}, "other_forms": [{"form": "[Mn(C₆H₅O₇)(H₂O)₃]⁻", "spin": "sextet", "shape": "octahedral", "donors": {"alcohol OH of C₆H₅O₇": 1, "carboxyl O (like atom 4) of C₆H₅O₇": 1, "carboxyl O (like atom 2) of C₆H₅O₇": 1, "H₂O": 3}, "the_ligands'_movable_protons_are_on": {"alcohol O, bound to the centre": 1}, "free_energy_above_it_with_no_outer_waters_kJ_per_mol": {"ωB97M-V": -21.0, "PBE0-D3(BJ)": -23.6, "r²SCAN-D4": -18.0, "LC-ωPBE-D3(BJ)": -28.6}}, {"form": "[Mn(C₆H₅O₇)(H₂O)₂]⁻", "spin": "sextet", "shape": "trigonal bipyramidal", "donors": {"alcohol OH of C₆H₅O₇": 1, "carboxyl O (like atom 4) of C₆H₅O₇": 1, "carboxyl O (like atom 2) of C₆H₅O₇": 1, "H₂O": 2}, "the_ligands'_movable_protons_are_on": {"alcohol O, bound to the centre": 1}, "free_energy_above_it_with_no_outer_waters_kJ_per_mol": {"ωB97M-V": -4.0, "PBE0-D3(BJ)": -12.4, "r²SCAN-D4": -2.9, "LC-ωPBE-D3(BJ)": -18.4}}], "B3LYP-D4_harmonic_wavenumbers_cm⁻¹": "32 52 65 66 76 80 93 98 103 110 113 126 131 138 158 175 185 198 204 228 241 264 271 286 292 300 317 322 328 348 355 372 384 439 466 475 499 507 536 575 613 641 657 685 752 764 816 829 844 904 946 957 965 986 1070 1088 1105 1212 1243 1286 1305 1390 1406 1421 1429 1438 1450 1550 1561 1570 1574 1602 1604 1618 2943 3062 3064 3135 3194 3344 3523 3755 3758 3807 3810 3832 3836", "B3LYP-D4_atoms_Å": "Mn 0.000 0.000 0.000; O 0.966 4.759 -1.713; C 0.582 3.539 -1.088; C -0.828 3.153 -1.574; C -0.845 2.753 -3.047; O -0.264 3.525 -3.861; O -1.431 1.679 -3.380; C 0.603 3.815 0.438; C 0.605 2.558 1.299; O -0.399 1.771 1.208; O 1.604 2.315 2.020; C 1.619 2.414 -1.425; O 1.256 1.208 -1.207; O 2.735 2.732 -1.871; H -1.463 4.046 -1.455; H -1.255 2.367 -0.949; H -0.284 4.418 0.683; H 1.502 4.404 0.662; O -1.385 -1.126 1.370; O 1.735 -0.342 1.443; O -1.628 -0.111 -1.473; O 0.709 -1.920 -0.916; H 0.722 4.650 -2.658; H -1.381 -0.823 2.292; H -1.248 -2.086 1.417; H 1.806 0.547 1.874; H 1.530 -0.964 2.158; H -1.604 0.583 -2.207; H -2.522 -0.076 -1.099; H 0.032 -2.481 -1.327; H 1.231 -2.515 -0.353", "forms_compared_with_outer_waters": {"about": "Each is from its own search, and as DFT left it. Their free energies are by ωB97M-V and the learned potential's vibrations, and are unsure by about 10 kJ/mol. ", "forms": [{"form": "[Mn(C₆H₅O₇)(H₂O)₄]⁻", "spin": "sextet", "shape": "octahedral", "donors": {"carboxyl O (like atom 4) of C₆H₅O₇": 1, "carboxyl O (like atom 2) of C₆H₅O₇": 1, "H₂O": 4}, "the_ligands'_movable_protons_are_on": {"alcohol O": 1}, "free_energy_kJ_per_mol": 0}, {"form": "[Mn(C₆H₅O₇)(H₂O)₃]⁻", "spin": "sextet", "shape": "octahedral", "donors": {"alcohol OH of C₆H₅O₇": 1, "carboxyl O (like atom 4) of C₆H₅O₇": 1, "carboxyl O (like atom 2) of C₆H₅O₇": 1, "H₂O": 3}, "the_ligands'_movable_protons_are_on": {"alcohol O, bound to the centre": 1}, "free_energy_kJ_per_mol": 9}]}, "its_clusters_with_outer_waters": [{"hydrogen_bonds_given_to_the_outer_waters": 6, "hydrogen_bonds_taken_from_them": 10, "ωB97M-V_charge_on_them_e": -0.16, "B3LYP-D4_bonds_to_the_centre_Å": {"carboxyl O (like atom 2) of C₆H₅O₇": [2.137], "carboxyl O (like atom 4) of C₆H₅O₇": [2.32], "H₂O": [2.205, 2.208, 2.225, 2.258]}, "ωB97M-V_chemical_potential_less_that_with_no_outer_waters_kJ_per_mol": -43.5}], "the_first_cluster's_B3LYP-D4_atoms_Å": "Mn 0.000 0.000 0.000; O 1.565 4.772 -1.541; C 0.999 3.602 -0.968; C -0.458 3.448 -1.449; C -0.522 3.094 -2.927; O 0.050 3.892 -3.726; O -1.100 2.025 -3.284; C 1.056 3.809 0.568; C 0.920 2.538 1.394; O -0.181 1.884 1.342; O 1.903 2.147 2.069; C 1.844 2.346 -1.352; O 1.326 1.209 -1.159; O 3.001 2.513 -1.812; H -0.950 4.420 -1.294; H -0.977 2.706 -0.847; H 0.245 4.500 0.843; H 2.017 4.281 0.807; O -1.459 -1.018 1.336; O 1.708 -0.494 1.391; O -1.758 0.365 -1.281; O 0.535 -1.872 -1.041; H 1.292 4.773 -2.481; H -1.340 -0.675 2.254; H -1.255 -1.978 1.359; H 1.904 0.341 1.874; H 1.522 -1.199 2.064; H -1.553 0.971 -2.048; H -2.373 0.871 -0.704; H 0.190 -1.972 -1.972; H 1.526 -1.941 -1.065; O 0.110 0.118 -4.894; H -0.236 0.850 -4.333; H 1.087 0.108 -4.780; O 4.413 2.378 0.817; H 3.559 2.344 1.301; H 4.141 2.452 -0.115; O 2.898 -0.072 -4.702; H 3.265 -0.516 -5.482; H 3.153 0.885 -4.792; O -0.940 0.460 3.575; H -0.569 1.043 2.869; H -0.167 0.135 4.061; O 3.197 -1.788 -0.586; H 2.882 -1.275 0.189; H 3.612 -1.114 -1.181; O -0.480 -2.139 -3.504; H -1.445 -2.202 -3.432; H -0.314 -1.312 -4.031; O -0.386 -3.525 0.931; H -0.040 -3.104 0.107; H -0.765 -4.379 0.676; O 1.133 -2.582 3.015; H 0.624 -3.078 2.332; H 1.915 -3.125 3.195; O 4.289 0.077 -2.263; H 3.862 0.939 -2.040; H 3.889 -0.144 -3.131; O 3.385 2.588 -4.665; H 3.183 2.699 -3.714; H 2.556 2.822 -5.147; O 1.001 2.970 -6.043; H 0.704 2.047 -6.110; H 0.542 3.310 -5.227; O -2.913 1.986 0.716; H -1.986 2.098 1.020; H -3.340 1.468 1.415"}, {"species": "[Mn(C₆H₅O₇)(OH)(H₂O)₄]²⁻", "spin": "sextet", "spins_tried": ["sextet"], "ωB97M-V_⟨S²⟩": 8.752, "coordination_number": 6, "shape": "distorted octahedral", "opposite_each_other": ["H₂O and H₂O", "H₂O and H₂O", "OH and carboxyl O (like atom 4) of C₆H₅O₇"], "bonds_to_the_centre": [{"donor": "carboxyl O (like atom 4) of C₆H₅O₇", "B3LYP-D4_lengths_Å": [2.148], "ωB97M-V_bond_orders": [0.18]}, {"donor": "OH", "B3LYP-D4_lengths_Å": [2.059], "ωB97M-V_bond_orders": [0.28]}, {"donor": "H₂O", "B3LYP-D4_lengths_Å": [2.232, 2.232, 2.272, 2.509], "ωB97M-V_bond_orders": [0.15, 0.15, 0.14, 0.08]}], "ωB97M-V_charges_e": {"Mn": 1.43, "C₆H₅O₇": -2.6, "H₂O, on average": -0.02, "OH": -0.75}, "ωB97M-V_spin_on_the_centre": 4.79, "the_ligands'_movable_protons_are_on": {"alcohol O": 1}, "most_positive_proton": {"on": "O", "ωB97M-V_charge_e": 0.418, "B3LYP-D4_bond_length_Å": 0.969}, "ωB97M-V_levels_eV": {"highest filled": -8.412, "lowest empty": 0.717}, "ωB97M-V_dipole_D": 18.49, "ωB97M-V_SMD_solvation_energy_kJ_per_mol": -806.3, "B3LYP-D4_zero_point_energy_kJ_per_mol": 596.0, "symmetry_number": 4, "searched": {"relaxations by the learned potential": 616, "constitutions ranked by DFT": 64, "forms that DFT began to relax": 18}, "other_forms": [{"form": "[Mn(C₆H₅O₇)(OH)(H₂O)]²⁻", "spin": "sextet", "shape": "trigonal bipyramidal", "donors": {"alcohol OH of C₆H₅O₇": 1, "carboxyl O (like atom 4) of C₆H₅O₇": 1, "carboxyl O (like atom 2) of C₆H₅O₇": 1, "H₂O": 1, "OH": 1}, "the_ligands'_movable_protons_are_on": {"alcohol O, bound to the centre": 1}, "free_energy_above_it_with_no_outer_waters_kJ_per_mol": {"ωB97M-V": -40.5, "PBE0-D3(BJ)": -39.9, "r²SCAN-D4": -30.1, "LC-ωPBE-D3(BJ)": -54.2}}, {"form": "[Mn(C₆H₅O₇)(OH)]²⁻", "spin": "sextet", "shape": "tetrahedral", "donors": {"alcohol OH of C₆H₅O₇": 1, "carboxyl O (like atom 4) of C₆H₅O₇": 1, "carboxyl O (like atom 2) of C₆H₅O₇": 1, "OH": 1}, "the_ligands'_movable_protons_are_on": {"alcohol O, bound to the centre": 1}, "free_energy_above_it_with_no_outer_waters_kJ_per_mol": {"ωB97M-V": -30.9, "PBE0-D3(BJ)": -37.6, "r²SCAN-D4": -24.3, "LC-ωPBE-D3(BJ)": -53.1}}], "B3LYP-D4_harmonic_wavenumbers_cm⁻¹": "32 40 45 48 58 69 72 84 92 95 105 110 118 138 151 163 175 198 200 215 237 242 264 275 288 294 306 333 338 344 349 379 384 410 414 443 449 512 522 526 541 554 565 606 630 678 732 774 783 785 811 828 836 889 900 917 927 939 983 1061 1099 1111 1220 1251 1302 1317 1397 1403 1410 1411 1448 1469 1556 1574 1578 1588 1597 1608 1621 3045 3074 3121 3132 3138 3162 3194 3248 3265 3806 3809 3810 3812 3818", "B3LYP-D4_atoms_Å": "Mn 0.000 0.000 0.000; O -2.877 2.813 0.408; C -3.521 2.172 1.512; C -4.085 0.803 1.069; C -3.052 -0.040 0.341; O -1.929 -0.217 0.919; O -3.332 -0.508 -0.795; C -4.668 3.079 2.015; C -5.669 3.513 0.933; O -6.867 3.678 1.268; O -5.216 3.719 -0.239; C -2.502 2.008 2.676; O -1.375 2.575 2.565; O -2.886 1.357 3.677; H -4.950 0.954 0.410; H -4.428 0.254 1.958; H -5.205 2.581 2.832; H -4.229 4.005 2.425; O -0.634 1.981 -0.809; O 0.843 -2.194 0.878; O 0.626 0.959 1.916; O 1.903 -0.354 -0.702; O -0.937 -1.117 -1.743; H -3.625 3.217 -0.115; H -1.479 2.288 -0.376; H -0.814 1.983 -1.761; H 1.528 -1.769 0.296; H 0.496 -2.939 0.364; H 1.448 1.471 1.866; H -0.076 1.598 2.222; H 2.596 0.220 -0.346; H -0.791 -0.712 -2.611; H -1.904 -0.973 -1.526", "forms_compared_with_outer_waters": {"about": "Each is from its own search, and as DFT left it. Their free energies are by ωB97M-V and the learned potential's vibrations, and are unsure by about 10 kJ/mol. ", "forms": [{"form": "[Mn(C₆H₅O₇)(OH)(H₂O)₄]²⁻", "spin": "sextet", "shape": "octahedral", "donors": {"carboxyl O (like atom 4) of C₆H₅O₇": 1, "H₂O": 4, "OH": 1}, "the_ligands'_movable_protons_are_on": {"alcohol O": 1}, "free_energy_kJ_per_mol": 0}, {"form": "[Mn(C₆H₅O₇)(OH)(H₂O)]²⁻", "spin": "sextet", "shape": "trigonal bipyramidal", "donors": {"alcohol OH of C₆H₅O₇": 1, "carboxyl O (like atom 4) of C₆H₅O₇": 1, "carboxyl O (like atom 2) of C₆H₅O₇": 1, "H₂O": 1, "OH": 1}, "the_ligands'_movable_protons_are_on": {"alcohol O, bound to the centre": 1}, "free_energy_kJ_per_mol": 4}]}, "its_clusters_with_outer_waters": [{"hydrogen_bonds_given_to_the_outer_waters": 5, "hydrogen_bonds_taken_from_them": 11, "ωB97M-V_charge_on_them_e": -0.57, "B3LYP-D4_bonds_to_the_centre_Å": {"carboxyl O (like atom 4) of C₆H₅O₇": [2.187], "OH": [2.109], "H₂O": [2.257, 2.259, 2.272, 2.301]}, "ωB97M-V_chemical_potential_less_that_with_no_outer_waters_kJ_per_mol": -51.8}], "the_first_cluster's_B3LYP-D4_atoms_Å": "Mn 0.000 0.000 0.000; O -3.066 2.527 0.976; C -3.753 1.601 1.817; C -4.204 0.380 0.991; C -3.065 -0.292 0.245; O -1.964 -0.447 0.852; O -3.265 -0.668 -0.947; C -4.980 2.303 2.447; C -5.936 2.932 1.429; O -7.169 2.893 1.676; O -5.420 3.485 0.407; C -2.821 1.181 2.981; O -1.744 1.822 3.156; O -3.221 0.252 3.727; H -4.971 0.687 0.268; H -4.660 -0.369 1.656; H -5.531 1.598 3.080; H -4.621 3.123 3.093; O -0.917 2.000 -0.569; O 0.916 -1.852 0.913; O 0.597 1.065 1.898; O 1.688 0.479 -1.170; O -0.810 -1.248 -1.754; H -3.787 3.038 0.523; H -1.735 2.187 -0.041; H -1.153 2.115 -1.528; H 1.869 -1.787 0.659; H 0.575 -2.635 0.419; H 0.949 1.935 1.612; H -0.232 1.289 2.380; H 1.993 1.382 -1.001; H -0.501 -0.820 -2.584; H -1.786 -1.080 -1.642; O -1.476 2.196 -3.197; H -0.817 1.519 -3.469; H -2.357 1.752 -3.204; O -0.817 4.407 2.652; H -0.152 4.243 1.953; H -1.238 3.529 2.778; O -1.495 -0.811 5.596; H -2.136 -0.467 4.928; H -0.864 -0.066 5.674; O 3.366 -1.279 -0.186; H 2.808 -0.542 -0.600; H 3.991 -0.829 0.402; O -0.225 -3.724 -0.767; H -0.446 -2.917 -1.291; H 0.412 -4.213 -1.309; O 0.551 0.339 -3.511; H 1.166 0.102 -4.220; H 1.097 0.432 -2.658; O -7.000 4.232 -1.717; H -6.390 3.972 -0.983; H -7.871 4.201 -1.271; O -9.145 3.887 0.116; H -9.439 4.716 0.524; H -8.409 3.560 0.700; O 0.969 3.529 0.634; H 0.326 3.082 0.028; H 1.669 3.896 0.075; O -5.620 -0.994 4.142; H -4.775 -0.521 3.945; H -5.449 -1.459 4.974; O -4.000 1.120 -2.870; H -4.424 0.630 -3.590; H -3.837 0.449 -2.162; O -0.109 1.667 5.351; H 0.778 1.619 4.962; H -0.716 1.730 4.572"}], "run_times": ["a search by a learned potential (OrbMol-v2, with a cheap continuum), with single points and forces by B3LYP-D4 in C-PCM water in PySCF, 2 runs (33 to 34 atoms): 1,331 to 1,559 s each on 16 vCPUs (AMD EPYC).", "relaxation of the likeliest forms by B3LYP-D4 in C-PCM water, in PySCF, 4 runs (33 to 34 atoms): 1,939 to 2,098 s each on 16 vCPUs (AMD EPYC, Intel Xeon).", "a search by a learned potential (OrbMol-v2, with a cheap continuum and a closed-shell stand-in for the centre), with single points and forces by B3LYP-D4 in C-PCM water in PySCF, 2 runs (33 to 34 atoms): 1,548 to 1,775 s each on 16 vCPUs (AMD EPYC, Intel Xeon).", "a search by a learned potential (OrbMol-v2, with a cheap continuum), with single points by B3LYP-D4 in C-PCM water in PySCF (3 atoms): 18 s on 8 vCPUs (AMD EPYC).", "relaxation of the likeliest forms by B3LYP-D4 in C-PCM water, in PySCF (3 atoms): 17 s on 4 vCPUs (AMD EPYC).", "vibrations by B3LYP-D4 in C-PCM water, in PySCF (3 atoms): 5 s on 4 vCPUs (AMD EPYC).", "def2-TZVPD single points in PySCF, in four functionals in SMD water, and in ωB97M-V also in C-PCM and a vacuum (3 atoms): 11 s on 4 vCPUs (AMD EPYC).", "def2-TZVPD single points in PySCF, in four functionals in SMD water, and in ωB97M-V also in C-PCM and a vacuum, 8 runs (21 to 31 atoms): 833 to 1,991 s each on 8 vCPUs (AMD EPYC, Intel Xeon).", "def2-TZVPD single points in PySCF, in four functionals in SMD water, and in ωB97M-V also in C-PCM and a vacuum, 2 runs (33 to 34 atoms): 1,486 to 1,786 s each on 16 vCPUs (AMD EPYC, Intel Xeon).", "vibrations by B3LYP-D4 in C-PCM water, in PySCF, 4 runs (28 to 33 atoms): 960 to 2,030 s each on 32 vCPUs (AMD EPYC).", "vibrations by B3LYP-D4 in C-PCM water, in PySCF, 3 runs (21 to 25 atoms): 763 to 1,295 s each on 16 vCPUs (AMD EPYC).", "a search of outer waters by a learned potential (OrbMol-v2, with a cheap continuum), 4 runs (60 to 69 atoms): 754 to 1,884 s each on 32 vCPUs (AMD EPYC, Intel Xeon).", "relaxation with outer waters by B3LYP-D4 in C-PCM water, in PySCF, 8 runs (60 to 69 atoms): 1,506 to 5,663 s each on 32 vCPUs (AMD EPYC, Intel Xeon).", "a search of outer waters by a learned potential (OrbMol-v2, with a cheap continuum), with a closed-shell stand-in for the centre, 4 runs (60 to 69 atoms): 1,941 to 2,425 s each on 32 vCPUs (AMD EPYC).", "def2-TZVPD single points in PySCF, in three functionals in SMD water, 3 runs (64 to 69 atoms): 1,555 to 1,987 s each on 60 vCPUs (Intel Xeon).", "vibrations with outer waters by B3LYP-D4 in C-PCM water, in PySCF, 15 runs (67 to 69 atoms): 2,753 to 6,418 s each on 32 vCPUs (AMD EPYC, Intel Xeon).", "def2-TZVPD single points in PySCF, in three functionals in SMD water (60 atoms): 2,124 s on 32 vCPUs (AMD EPYC)."]}